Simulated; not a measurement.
{"formula": "Sr5BiNi2O10", "space_group": "I4/mmm", "property": "surface energy and work function", "of": {"face": "(1 0 3)", "terminations": ["Ni, with O at 0.62 Å beneath it as cut", "O, with Sr at 0.26 Å beneath it as cut"]}, "method": {"name": "r²SCAN on a slab", "program": "dft", "known_error": "In our r²SCAN tests on four faces of Fe and Ni, work functions were 0.25 to 1.0 eV too low, and Fe's mean surface energy matched measurement; other magnets' are untested."}, "notes": ["The slab was started in the crystal's magnetic order, and no other was tried at the face.", "The surface stress is rough: in our test on one face of a metal, it went from 0.8 to 1.9 N/m with the mesh and the thickness.", "The moments are sizes, for each element's outermost atoms, however deep those lie. Each is within a sphere whose radius is about 0.4 of its atom's shortest bond, so a change in that bond at the face changes the value by that alone.", "The slab's two sides differ, so its energy and stress are their means, and any pair of numbers is in the order of the terminations.", "The slab's atoms weren't shaken in DFT, so any distortion that orders the orbitals at the face may have been missed. In our tests with a U on six faces whose ions have a choice of orbitals, shaking lowered two surface energies, by 12 and 23%.", "The slab is bare and stoichiometric. A learned potential (PET-OMat) chose its cut and starting positions, from which r²SCAN relaxed it, with its middle held. A reconstruction may have been missed, and no other thickness was tried.", "The values leave out spin–orbit coupling.", "The remaining notes are on the crystal's structure and ground state.", "Without a U, r²SCAN can turn an insulating oxide or halide with moments into a metal.", "r²SCAN can give a metal moments that are too large, or that the real one lacks, and can choose the wrong order."], "caution": "Some of these results are doubtful; see the notes after them.", "structure": {"cell": {"a": 5.321, "c": 17.403}, "sites": [["Sr", "2a", 0, 0, 0], ["Sr", "8g", 0, 0.5, 0.1513], ["Bi", "2b", 0, 0, 0.5], ["Ni", "4e", 0, 0, 0.2482], ["O", "4c", 0, 0.5, 0], ["O", "4e", 0, 0, 0.1382], ["O", "4e", 0, 0, 0.3706], ["O", "8f", 0.25, 0.25, 0.25]], "relaxed_in": "r²SCAN", "starting_structure": "a calculated one from the Materials Project", "slab": {"atoms": 54, "thickness_A": 11.8, "surface_cell": {"a": 5.32, "b": 12.1, "gamma": 102.7}}}, "values": {"mean_surface_energy_J_per_m2": null, "work_function_eV": [4.01, 3.61], "mean_tensile_surface_stress_averaged_over_directions_N_per_m": 0.4, "outer_atoms_move_out_from_slab_middle_A": [{"Ni": -0.37}, {"O": -0.18}], "moment_within_spheres_of_topmost_atoms_μB": [{"Ni": 1.17}, {"Ni": 0.04}], "their_moment_within_spheres_in_the_crystal_μB": [{"Ni": 0.66}, {"Ni": 0.66}]}, "ground_state": {"method": "r²SCAN", "program": "dft", "energy_above_hull_meV_per_atom": 49, "magnetic_order": "ferromagnetic"}, "notes_on_the_results": {"notes": ["Relaxed in a learned potential, the crystal would itself distort in this face's cell. That may have lowered the surface energy by up to 0.16 J/m², so it isn't given as a value. The slab's free planes may have distorted too, so its other values are less sure.", "The cut breaks 19.1 Sr–O (2.40 to 2.69 Å), 4.8 Ni–O (1.88 to 2.13 Å) and 3.2 Bi–O (2.25 to 2.66 Å) bonds per nm², for the two new faces together.", "In r²SCAN+U (U = 2.4 eV on Ni) the crystal is a metal. Here it's relaxed and cut without the U, which our slabs keep only for closed shells, or for magnets with a clear gap. The slab's d or f electrons may still have settled in other orbitals than the crystal's, which isn't checked directly."]}, "run_times": {"this_property": ["The learned potential PET-OMat, first guess at the structure, which DFT may not use (18 atoms): 8 s on 4 vCPUs (AMD EPYC).", "The learned potential PET-OMat, screening and relaxations of candidate slabs, 4 runs: from 55 s (at most 96 atoms, 1 face) to 5.3 min (at most 96 atoms, 12 faces) on 16 vCPUs, summing to 9.2 min.", "r²SCAN relaxation in a fixed cell, 4 runs (spin-polarised, cell with vacuum): from 2.1 min (36 atoms, 49 k-points, 7 steps) to 8.4 min (54 atoms, 21 k-points, 10 steps) on 16 vCPUs (Intel Xeon), summing to 23 min.", "r²SCAN single point, 7 runs (spin-polarised): from 1.7 min (18 atoms, 968 k-points) to 13 min (54 atoms, 55 k-points, cell with vacuum) on 16 vCPUs (Intel Xeon), summing to 43 min.", "Together these used 20 vCPU-hours.", "These runs were for 4 cuts of its faces together."]}}